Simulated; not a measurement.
{"formula": "Sc4Pd2Zn5", "space_group": "P2/m", "property": "relaxed structure and formation energy", "method": {"name": "r²SCAN", "program": "dft", "known_error": "On alloys and other crystals with few anions or none in our tests, it missed measured formation enthalpies by 0.05 eV per atom and volumes by 1.5% on average. Its competing phases and elements may have used any of our builds. Put on one zero, their energies agreed within 0.13 meV per atom in nine of ten, but about one magnetic run in fifty ended in another state."}, "notes": ["The hull is built from a list of measured and predicted phases of these elements, in the same method. Most of those were relaxed by a learned potential and then loosely by DFT, which in a few left the potential's cell as it was.", "In our tests the cohesive energies of 22 transition metals missed by 0.4 eV per atom on average, and a compound carries its elements' errors in proportion.", "The states at the Fermi level are averaged over about 0.1 eV.", "A label such as Sc1 counts that element's sites, in the structure's order.", "The formation energy is relative to hcp Sc (ferromagnetic in r²SCAN, unlike the real metal; the moments lower that metal by about 40 meV per Sc atom), fcc Pd (ferromagnetic in r²SCAN, unlike the real metal; the moments lower that metal by about 10 meV per Pd atom) and hcp Zn.", "Our list of phases has no other structure of this formula, so none was compared."], "values": {"formation_energy_eV_per_atom": -0.478, "energy_above_hull_meV_per_atom": 111, "cohesive_energy_eV_per_atom": 3.36, "band_gap_eV": 0.0, "states_at_fermi_level_per_eV_per_atom": 0.58, "unenhanced_sommerfeld_coefficient_mJ_per_K2_per_mol_of_atoms": 1.36, "density_g_per_cm3": 6.05, "volume_Å3_per_atom": 17.94, "magnetic_order": "none", "dimensions_of_bonding": 3, "is_polar": false, "nearest_neighbours_Å": {"Zn–Zn": 2.53, "Pd–Zn": 2.64, "Sc–Pd": 2.68}, "neighbours": {"Sc1": "4 Pd (2 at 2.78 and 2 at 2.82 Å), 6 Zn (2 at 2.99, 2 at 3.03 and 2 at 3.07 Å) and 3 Sc (2 at 3.19 and 1 at 3.40 Å)", "Sc2": "2 Pd at 2.68 Å (73° apart), 8 Zn at 2.95 to 3.03 Å and 3 Sc (2 at 3.19 and 1 at 3.30 Å)", "Pd": "2 Zn at 2.64 and 2.65 Å, 6 Sc (2 at 2.68, 2 at 2.78 and 2 at 2.82 Å) and 3 Pd (1 at 2.74 and 2 at 3.19 Å)", "Zn1": "6 Zn (2 at 2.53, 2 at 2.67 and 2 at 3.19 Å) and 4 Sc at 2.95 Å", "Zn2": "4 Zn (1 at 2.61, 1 at 2.67 and 2 at 3.19 Å), 1 Pd at 2.65 Å and 6 Sc (4 at 2.99 and 2 at 3.03 Å)", "Zn3": "4 Zn (1 at 2.53, 1 at 2.61 and 2 at 3.19 Å), 1 Pd at 2.64 Å and 6 Sc (2 at 3.01, 2 at 3.03 and 2 at 3.07 Å)"}, "lowest_mixture_of_other_formulas": [{"formula": "ScZn2", "space_group": "P6/mmm", "share_of_atoms": 0.455, "formation_energy_eV_per_atom": -0.407, "structure_is_by_analogy": true}, {"formula": "ScPdZn", "space_group": "Cmcm", "share_of_atoms": 0.364, "formation_energy_eV_per_atom": -0.739, "structure_is_from": "the Materials Project"}, {"formula": "Sc3Pd2Zn", "space_group": "P4/mmm", "share_of_atoms": 0.182, "formation_energy_eV_per_atom": -0.746, "structure_is_from": "OQMD"}], "energy_above_that_mixture_meV_per_atom": 111}, "structure": {"cell": {"a": 6.867, "b": 3.186, "c": 9.037, "beta": 93.28}, "sites": [["Sc", "2m", 0.242, 0, 0.5504], ["Sc", "2m", 0.3329, 0, 0.1238], ["Pd", "2n", 0.4364, 0.5, 0.3537], ["Zn", "1b", 0, 0.5, 0], ["Zn", "2n", 0.054, 0.5, 0.2948], ["Zn", "2n", 0.2922, 0.5, 0.8411]], "relaxed_in": "r²SCAN", "before_relaxation": {"source": "a guess, made by putting other elements into a known structure and scaling its cell", "space_group": "P2/m", "cell": {"a": 7.237, "b": 3.226, "c": 8.914, "beta": 94.12}, "sites": [["Sc", "2m", 0.2939, 0, 0.5584], ["Sc", "2m", 0.3265, 0, 0.1627], ["Pd", "2n", 0.4304, 0.5, 0.3671], ["Zn", "1b", 0, 0.5, 0], ["Zn", "2n", 0.0455, 0.5, 0.3339], ["Zn", "2n", 0.3294, 0.5, 0.8579]]}}, "notes_on_the_results": {"notes": ["DFT reaches this structure both by itself and after a learned potential has taken the relaxation's first steps. No distortion of lower symmetry was looked for, except any that an order of spins or orbitals brings, so the crystal may be unstable against one.", "No lower state came from starting with parallel or opposed spins."]}, "run_times": {"relaxation_and_ground_state": ["The learned potential PET-MAD, first guess at the structure, which DFT may not use (11 atoms): 19 s on 4 vCPUs (AMD EPYC).", "r²SCAN single point, 5 runs (11 atoms): from 9 s (160 k-points, light settings) to 18 s (48 k-points, spin-polarised) on 4 vCPUs (AMD EPYC), summing to 69 s.", "r²SCAN single point, 9 runs: from 9 s (11 atoms, 160 k-points, spin-polarised, light settings) to 22 s (22 atoms, 96 k-points, spin-polarised, light settings) on 16 vCPUs, summing to 2.4 min.", "r²SCAN relaxation, 2 runs (11 atoms): 9 s (72 k-points, 6 steps) and 14 s (192 k-points, 5 steps) on 16 vCPUs (AMD EPYC).", "r²SCAN single point with band energies (11 atoms, 216 k-points, bands at 324 k-points): 20 s on 16 vCPUs (AMD EPYC).", "Together these used 55 vCPU-minutes."]}}